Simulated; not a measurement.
{"material": "amorphous Ca₆₄Ti₂₆La₁₀", "nominal_atomic_percent": {"Ca": 64.0, "La": 10.0, "Ti": 26.0}, "how_its_cells_were_made": "The learned potential PET-MAD-S 1.6 cooled 6 melts of about 100 atoms (starting temperature 1600 to 1800 K) at 17 to 20 K/ps, with its pressure corrected to DFT's, to 45% of their starting temperature, and then to 300 K in a few ps. VASP, in r²SCAN at one k-point, without spin, then relaxed each glass's atoms and volume at 0 K. So fast a quench leaves more disorder than a real glass has, and the composition may really crystallise or unmix.", "caution": "Some of these results are doubtful; see the notes after them.", "cells": 6, "density": {"method": "The volume that VASP's r²SCAN gave after the learned potential's quench.", "known_error": "Against 31 measured amorphous metals it was 3% high on average, and its root-mean-square error in a change was 9%.", "g_per_cm3": 2.4}, "resistivity": {"method": "Calculated by the Kubo–Greenwood formula, in r²SCAN without spin, by our plane-wave PAW DFT code, at 500 eV on a shifted 3×3×3 mesh. The formula's delta function is broadened to a half-width of 0.1 eV at 1/e of its height. The cells' conductivities are averaged over the axes and then over the cells. The structure is VASP's relaxed one, with no thermal motion, so the temperature enters only by the Fermi function. Spin–orbit coupling, localisation beyond the cell, and a real sample's impurities, voids and surfaces are left out.", "known_error": "It narrowly missed our bar on 93 measured amorphous metals with under 40% of Mn, Fe and Co. It was about 10% low on average, and the root-mean-square error of the logarithm was 26% (32% among films), against 53% for one constant. By a split made afterwards, the 71 that are based on transition metals give 21% against 28%, with 83% of clearly different pairs in the right order, where our bar is 85%. All ten that measure over 300 µΩ cm came out at 0.4 to 0.7 of that. Only one of the 93 held nitrogen, and none was a boride or phosphide of an early transition metal.", "numerical_tests": "In tests on other cells, a 4×4×4 mesh moved seven resistivities by −2 to +7%. In PBEsol, 200 atoms moved three glasses' by about 1%, and raised a better conductor's by 19%. Our own sum on VASP's matrix elements agreed within 3% in three cells, in r²SCAN and PBEsol.", "cautions": ["Some of these results are doubtful; see the notes after them."], "at_300_k_microohm_cm": 149.0, "its_standard_error_over_the_cells": 6.0, "by_cell_microohm_cm": {"1": 145.0, "2": 172.0, "3": 146.0, "4": 162.0, "5": 141.0, "6": 134.0}, "at_other_broadenings_microohm_cm": {"0.05 eV": 149.0, "0.2 eV": 151.0, "0.4 eV": 169.0}, "notes_on_the_results": {"cautions": ["In cell 6, the program found no broadening at which the conductivity is level at 300 K.", "Among the checked alloys that were calculated at 100 to 200 µΩ cm, one constant did as well as this method (22%), so a small difference from another such alloy may not be real."]}}, "thermal_conductivity": {"method": "The electrons' part is from the same Kubo–Greenwood sums, in r²SCAN without spin, by our plane-wave PAW DFT code. The vibrations' part is by the harmonic theory of Allen and Feldman, in r²SCAN without spin, by our plane-wave PAW DFT code. That relaxed the atoms of cells 1 and 2 again, and found the force constants by perturbation theory, at 500 eV and Γ with the levels smeared by 0.2 eV. They were interpolated to 4×4×4 wavevectors, and the theory's delta function was given a standard deviation of 0.4 meV. The structure is frozen at every temperature. Anharmonicity and the long free paths of sound waves are left out.", "known_error": "It failed our check on 17 totals from laboratories, with a root-mean-square error of the logarithm of 44%, against 42% for a guess from one resistivity for all. Without one paper's three Fe–Sn films, whose values are indirect, those are 27 and 39%. By a split made afterwards, the seven non-magnetic ones, all bulk glasses of Zr or Pd, give 9 and 15%, but are too few to judge by. The electrons' part has the resistivity's error. In five non-magnetic glasses the vibrations' part was 0.4 to 0.8 of what the measured total leaves after the Wiedemann–Franz law. Only room temperature was compared.", "cautions": ["Some of these results are doubtful; see the notes after them."], "total_at_300_k_w_per_m_k": 5.27, "electrons_part_at_300_k_w_per_m_k": 4.93, "their_lorenz_number_v2_per_k2": 2.44e-08, "vibrations_part_at_300_k_w_per_m_k": 0.35, "total_by_temperature_w_per_m_k": {"100 K": 1.94, "150 K": 2.79, "200 K": 3.62, "250 K": 4.45, "300 K": 5.27, "400 K": 6.9, "500 K": 8.52, "600 K": 10.1}, "notes_on_the_results": {"cautions": ["In cells 1 and 2, some interpolated modes away from Γ are imaginary, and are left out."]}}, "thermopower": {"method": "The same Kubo–Greenwood sums, in r²SCAN without spin, by our plane-wave PAW DFT code.", "known_error": "It isn't converged in the mesh or the broadening, and halving or doubling that flipped its sign in about a third of 270 alloys. In three papers' nine glasses, eight of them based on Ca or Ga, its sign was right, and its root-mean-square error was 4 µV/K, against 6 for guessing zero. It didn't follow their changes with composition.", "at_300_k_microvolt_per_k": 0.9, "its_standard_error_over_the_cells": 0.8, "at_other_broadenings_microvolt_per_k": {"0.05 eV": -0.9, "0.2 eV": 1.1}}, "density_of_states": {"method": "Our sums over the same levels, in r²SCAN without spin, by our plane-wave PAW DFT code, each broadened by exp(−x²/s²) with s = 0.15 eV, and counting both spins.", "known_error": "It wasn't checked against measurements. A measured Sommerfeld coefficient is larger than the bare one, by the electrons' coupling to vibrations and spins.", "at_the_fermi_level_per_ev_and_atom": 1.3, "bare_sommerfeld_coefficient_mj_per_k2_and_mole_of_atoms": 3.0, "by_depth_below_the_fermi_level_per_ev_and_atom": {"0.5 eV": 1.17, "1 eV": 1.02, "1.5 eV": 0.85, "2 eV": 0.6, "2.5 eV": 0.38, "3 eV": 0.27, "3.5 eV": 0.18, "4 eV": 0.12, "4.5 eV": 0.02, "5 eV": 0.06, "5.5 eV": 0.0, "6 eV": 0.0, "6.5 eV": 0.0, "7 eV": 0.0, "7.5 eV": 0.0, "8 eV": 0.0}}, "thermodynamics": {"method": "Our harmonic sums over the modes of cells 1 and 2, in r²SCAN without spin, by our plane-wave PAW DFT code, at constant volume and with no part for electrons or spins.", "known_error": "They weren't checked against measurements. They leave out anharmonicity, expansion, the glass transition and the configurational entropy.", "heat_capacity_j_per_g_k": {"100 K": 0.361, "150 K": 0.418, "200 K": 0.443, "250 K": 0.455, "300 K": 0.462, "400 K": 0.469, "500 K": 0.473, "600 K": 0.475}, "vibrational_entropy_at_300_k_j_per_k_and_mole_of_atoms": 41.7, "zero_point_energy_mev_per_atom": 23.3}, "notes_on_the_results": {"caution": ["Some or all of this alloy's cells have partly unmixed, into domains about as wide as a cell. So the values can depend on the cell's size, and needn't be a uniform glass's."]}, "run_times": ["r²SCAN ground state and Kubo–Greenwood sums in our DFT code, 6 runs (100 atoms): 802 to 959 s each on 16 vCPUs (AMD EPYC).", "r²SCAN relaxation, perturbation theory and Allen–Feldman sums in our DFT code, 2 runs (100 atoms): 5,527 to 6,699 s each on 16 vCPUs (AMD EPYC)."]}